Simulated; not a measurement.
{"formula": "SrPd2Bi3", "space_group": "C2/m", "property": "relaxed structure and formation energy", "method": {"name": "r²SCAN+rVV10", "program": "dft"}, "notes": ["A learned potential took the relaxation's first steps, and DFT finished it. No distortion of lower symmetry was looked for, except any that an order of spins or orbitals brings, so the crystal may be unstable against one.", "The values with spin–orbit coupling rest on a further run, with no atom moved. All the others leave it out. In our tests on four compounds of Pb, formation energies lay 0.12 eV per atom below measured enthalpies on average without the coupling, and 0.03 below with it.", "The hull is built from a list of measured and predicted phases of these elements, in the same method. Most of those were relaxed by a learned potential and then loosely by DFT, which in a few left the potential's cell as it was.", "In our tests the cohesive energies of 22 transition metals missed by 0.4 eV per atom on average, and a compound carries its elements' errors in proportion.", "Without spin–orbit coupling, which lowers free atoms of Tl, Pb, Bi and Po, the cohesive energy is too high.", "The states at the Fermi level are averaged over about 0.1 eV.", "A label such as Pd1 counts that element's sites, in the structure's order.", "The formation energy is relative to fcc Sr (ferromagnetic in r²SCAN+rVV10, unlike the real metal; the moments lower that metal by about 8 meV per Sr atom), fcc Pd (ferromagnetic in r²SCAN+rVV10, unlike the real metal; the moments lower that metal by about 10 meV per Pd atom) and rhombohedral Bi.", "Our list of phases has no other structure of this formula, so none was compared."], "values": {"formation_energy_eV_per_atom": -0.425, "energy_above_hull_meV_per_atom": 128, "cohesive_energy_eV_per_atom": 3.5, "band_gap_eV": 0.0, "states_at_fermi_level_per_eV_per_atom": 0.42, "unenhanced_sommerfeld_coefficient_mJ_per_K2_per_mol_of_atoms": 0.99, "density_g_per_cm3": 9.82, "volume_Å3_per_atom": 26.13, "magnetic_order": "none", "formation_energy_with_spin_orbit_eV_per_atom": -0.398, "band_gap_with_spin_orbit_eV": 0.0, "states_at_fermi_level_with_spin_orbit_per_eV_per_atom": 0.48, "dimensions_of_bonding": 3, "is_polar": false, "nearest_neighbours_Å": {"Pd–Bi": 2.77, "Sr–Pd": 3.2}, "neighbours": {"Sr": "6 Pd (2 at 3.20, 2 at 3.30 and 2 at 3.80 Å) and 7 Bi at 3.31 to 3.72 Å [1 more Bi at 4.28 Å]", "Pd1": "6 Bi at 2.80 to 2.92 Å and 2 Sr at 3.80 Å", "Pd2": "4 Bi (2 at 2.77, 1 at 2.90 and 1 at 3.17 Å), 1 Pd at 2.84 Å and 4 Sr (2 at 3.20 and 2 at 3.30 Å)", "Bi1": "3 Pd (2 at 2.77 and 1 at 2.83 Å), 3 Bi (1 at 3.06 and 2 at 3.28 Å) and 2 Sr at 3.65 and 3.72 Å", "Bi2": "3 Pd (1 at 2.90 and 2 at 2.92 Å), 5 Bi (2 at 3.28, 2 at 3.54 and 1 at 3.64 Å) and 3 Sr (1 at 3.31 and 2 at 3.70 Å)", "Bi3": "4 Pd (2 at 2.80, 1 at 2.90 and 1 at 3.17 Å) and 2 Sr at 3.45 Å"}, "shortest_distances_of_other_pairs_Å": {"Sr–Sr": 3.9}, "lowest_mixture_of_other_formulas": [{"formula": "PdBi", "space_group": "P6_3/mmc", "share_of_atoms": 0.417, "formation_energy_eV_per_atom": -0.306, "structure_is_from": "the Materials Project"}, {"formula": "Sr2Pd3Bi4", "space_group": "I4/mmm", "share_of_atoms": 0.375, "formation_energy_eV_per_atom": -0.66, "structure_is_by_analogy": true}, {"formula": "Sr2Bi3", "space_group": "Pnna", "share_of_atoms": 0.208, "formation_energy_eV_per_atom": -0.855, "structure_is_from": "the Materials Project"}], "energy_above_that_mixture_meV_per_atom": 128}, "structure": {"cell": {"a": 17.099, "b": 4.367, "c": 9.051, "beta": 111.86}, "sites": [["Sr", "4i", 0.1208, 0, 0.1251], ["Pd", "4i", 0.191, 0, 0.6487], ["Pd", "4i", 0.4885, 0, 0.1472], ["Bi", "4i", 0.0326, 0, 0.682], ["Bi", "4i", 0.3184, 0, 0.1451], ["Bi", "4i", 0.3371, 0, 0.5589]], "relaxed_in": "r²SCAN+rVV10", "before_relaxation": {"source": "a calculated one from the Alexandria database", "space_group": "C2/m", "cell": {"a": 17.384, "b": 4.495, "c": 9.059, "beta": 113.37}, "sites": [["Sr", "4i", 0.1215, 0, 0.1314], ["Pd", "4i", 0.1959, 0, 0.6622], ["Pd", "4i", 0.4913, 0, 0.1513], ["Bi", "4i", 0.0334, 0, 0.6846], ["Bi", "4i", 0.3182, 0, 0.1334], ["Bi", "4i", 0.3348, 0, 0.547]]}}, "notes_on_the_results": {"notes": ["No lower state came from starting with parallel or opposed spins."], "on_the_method": {"known_error": "On compounds with a large volume per atom in our tests, it missed measured formation enthalpies by 0.06 eV per atom and volumes by 1.7% on average. Its competing phases and elements may have used any of our builds. Put on one zero, their energies agreed within 0.13 meV per atom in nine of ten, but about one magnetic run in fifty ended in another state."}}, "run_times": {"relaxation_and_ground_state": ["The learned potential PET-MAD, first guess at the structure, which DFT may not use (12 atoms): 12 s on 4 vCPUs (Intel Xeon).", "r²SCAN+rVV10 single point (12 atoms, 36 k-points, spin-polarised): 26 s on 4 vCPUs (Intel Xeon).", "r²SCAN+rVV10 single point, 12 runs: from 8 s (12 atoms, 120 k-points, light settings) to 34 s (24 atoms, 60 k-points, spin-polarised, light settings) on 16 vCPUs (Intel Xeon), summing to 3.5 min.", "r²SCAN+rVV10 relaxation, 2 runs (12 atoms): 24 s (135 k-points, 7 steps) and 55 s (360 k-points, 6 steps) on 16 vCPUs (Intel Xeon).", "r²SCAN+rVV10 single point with band energies (12 atoms, 160 k-points, bands at 225 k-points): 52 s on 16 vCPUs (Intel Xeon).", "r²SCAN+rVV10 single point with density of states (12 atoms, 80 k-points, 640-point k-mesh for the density of states): 29 s on 16 vCPUs (Intel Xeon).", "r²SCAN+rVV10+SOC single point with density of states (12 atoms, 80 k-points, 640-point k-mesh for the density of states): 1.7 min on 16 vCPUs (Intel Xeon).", "Together these used 2.1 vCPU-hours."]}}